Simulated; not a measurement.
{"formula": "Li2S5O16", "space_group": "C2/c", "property": "spin–orbit splittings at the band edges", "method": {"name": "r²SCAN with spin–orbit coupling", "program": "dft", "known_error": "In our tests on 11 semiconductors with no atom heavier than tellurium, r²SCAN's split-off energies were typically 5% under the measured ones (in Carrier and Wei, arXiv:cond-mat/0403409), while its gaps are usually too narrow, and its spin splittings have had only one test against measurement (Sakano et al., arXiv:1205.3005)."}, "notes": ["The bands, and so the gap, were made self-consistent with spin–orbit coupling, with no atom moved.", "The crystal has an inversion, which with time reversal keeps every level twofold, so no band's spins are split.", "Coordinates of k are in the reciprocal axes of the conventional cell.", "The remaining notes are on the crystal's structure and ground state.", "The gap in r²SCAN is typically 20 to 30% too narrow, by our tests."], "structure": {"cell": {"a": 18.689, "b": 6.672, "c": 10.008, "beta": 106.39}, "sites": [["Li", "4a", 0, 0, 0], ["Li", "4c", 0.25, 0.25, 0], ["S", "4e", 0, 0.6349, 0.25], ["S", "8f", 0.122, 0.3763, 0.3917], ["S", "8f", 0.1595, 0.0538, 0.2228], ["O", "8f", 0.0171, 0.2647, 0.8798], ["O", "8f", 0.0665, 0.4868, 0.2479], ["O", "8f", 0.0769, 0.2344, 0.4359], ["O", "8f", 0.0814, 0.0733, 0.1545], ["O", "8f", 0.1592, 0.4694, 0.9828], ["O", "8f", 0.1768, 0.284, 0.3226], ["O", "8f", 0.1796, 0.0942, 0.8303], ["O", "8f", 0.2099, 0.0872, 0.1412]], "relaxed_in": "r²SCAN", "starting_structure": "a calculated one from the Materials Cloud three-dimensional crystals database, as copied in the data set Massive Atomic Diversity"}, "values": {"r²SCAN_gap_without_the_coupling_eV": 5.57, "r²SCAN_gap_with_the_coupling_eV": 5.57, "valence_top_at": "near k = (0.92, 0.42, 0.08)", "conduction_bottom_at": "Γ", "valence_spin_splitting_meV": 0, "valence_spin_splitting_coefficient_α_eV_Å": 0, "conduction_spin_splitting_meV": 0, "conduction_spin_splitting_coefficient_α_eV_Å": 0}, "ground_state": {"method": "r²SCAN", "program": "dft", "energy_above_hull_meV_per_atom": 0, "magnetic_order": "none"}, "notes_on_the_results": {"notes": ["Without the coupling, neither edge is a threefold level that lies clear of the other bands, so no split-off energy is given."]}, "run_times": {"this_property": ["r²SCAN+SOC single point with band energies (46 atoms, 16 k-points, with a search for the band edges over many further k-points): 31 s on 16 vCPUs (AMD EPYC)."]}}